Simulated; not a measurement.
{"formula": "Cs2CeCl8", "space_group": "C2/m", "property": "spin–orbit splittings at the band edges", "method": {"name": "r²SCAN with spin–orbit coupling", "program": "dft", "known_error": "In our tests on 11 semiconductors with no atom heavier than tellurium, r²SCAN's split-off energies were typically 5% under the measured ones (in Carrier and Wei, arXiv:cond-mat/0403409), while its gaps are usually too narrow, and its spin splittings have had only one test against measurement (Sakano et al., arXiv:1205.3005)."}, "notes": ["The bands, and so the gap, were made self-consistent with spin–orbit coupling, with no atom moved.", "The crystal has an inversion, which with time reversal keeps every level twofold, so no band's spins are split.", "Coordinates of k are in the reciprocal axes of the conventional cell.", "The remaining notes are on the crystal's structure and ground state.", "The gap of a halide in r²SCAN+rVV10 is typically 25 to 35% too narrow, by our tests."], "structure": {"cell": {"a": 13.066, "b": 7.225, "c": 8.792, "beta": 114.19}, "sites": [["Cs", "4i", 0.2674, 0, 0.7401], ["Ce", "2a", 0, 0, 0], ["Cl", "4i", 0.1711, 0, 0.3016], ["Cl", "4i", 0.4148, 0, 0.4555], ["Cl", "8j", 0.0931, 0.2539, 0.8905]], "relaxed_in": "r²SCAN+rVV10", "starting_structure": "a calculated one from the Alexandria database"}, "values": {"r²SCAN_gap_without_the_coupling_eV": 1.77, "r²SCAN_gap_with_the_coupling_eV": 1.68, "valence_top_at": "near k = (0.29, 0.21, −0.33)", "conduction_bottom_at": "zone-boundary point k = (1, 0, 0)", "valence_spin_splitting_meV": 0, "valence_spin_splitting_coefficient_α_eV_Å": 0, "conduction_spin_splitting_meV": 0, "conduction_spin_splitting_coefficient_α_eV_Å": 0}, "ground_state": {"method": "r²SCAN+rVV10", "program": "dft", "energy_above_hull_meV_per_atom": 45, "magnetic_order": "none"}, "notes_on_the_results": {"notes": ["Without the coupling, neither edge is a threefold level that lies clear of the other bands, so no split-off energy is given."]}, "run_times": {"this_property": ["r²SCAN single point, 2 runs (11 atoms): 11 s (30 k-points) and 24 s (100 k-points) on 4 vCPUs (Intel Xeon).", "r²SCAN single point with band energies (11 atoms, 30 k-points, bands at 63 k-points): 16 s on 16 vCPUs (Intel Xeon).", "r²SCAN single point with band energies (11 atoms, 30 k-points, bands at 14 k-points): 16 s on 4 vCPUs (Intel Xeon).", "r²SCAN+SOC single point with band energies (11 atoms, 30 k-points, with a search for the band edges over many further k-points): 32 s on 16 vCPUs (Intel Xeon).", "Together these used 16 vCPU-minutes."]}}